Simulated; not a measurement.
{"material": "amorphous Tb₀.₇P₀.₃O₁.₁N₀.₄₇ on GaN", "family": "amorphous insulators on GaN and silicon carbide", "design": {"channel": "GaN", "host": "Tb", "guest": "P", "share": 0.3, "nitrogen": 0.3}, "what": "one cell of amorphous Tb₀.₇P₀.₃O₁.₁N₀.₄₇", "formula": "Tb28N18O45P12", "method": "Quenched from the melt with the learned potential PET-MAD, which also gave the vibrations, and relaxed with its cell in r²SCAN (our DFT code). The gap with vibrations is from one snapshot, so its difference from the gap at rest is noisy. A gap is at Γ. It passes over one filled level for every 20 anions, and up to as many empty ones that are spread over fewer than ten atoms. The optical permittivity is from r²SCAN in VASP.", "check_against_measurements": {"summary": "Barriers for holes were compared with 18 photoemission values from three groups, mostly of simple oxides on GaN. A change of insulator within one group's values was 0.63 eV off, against 1.03 eV for predicting no change, but among the metal oxides alone it was hardly better than predicting no change. Barriers for electrons failed the same check (1.6 eV off, no better than no change), and oxynitrides, the interface's own dipole and the other properties are unchecked.", "properties": {"barrier for holes": {"bar": "missed, with an error in a change of 0.63 eV, where 0.5 was allowed and predicting no change gives 1.03", "least_change_taken_as_resolved": "0.65 eV"}}, "failed": {"barrier for electrons": "an error in a change of 1.63 eV, against a bar of 0.50 and 1.60 for predicting no change"}}, "known_limit": "Against 12 measured cases on GaN and SiC, ten of this method's conduction edges were within about 0.8 eV, as often high as low. MgO's was about 3 eV too low, and that of an oxide of Al and Ti 1.5 eV too high. So a change in the barrier for electrons between insulators was no better than predicting none. Where our DFT code holds a lanthanide's 4f shell in the core, it uses pslibrary's PAW files with an added f projector. That projector was set by agreement with VASP, so a repeat in VASP isn't wholly independent.", "caveats": ["The learned potential treated Tb as Y. DFT has Tb with its 4f shell in the core, so the edges leave out any 4f levels.", "By our own rule, a cell is partly crystallised if its cations' strongest Bragg peak is over half a perfect crystal's. Glassy ones have 0.15 to 0.4 of it, and some lie between.", "The hybrid's gaps of these glasses can miss those of real films by about 2 eV either way. Silica's is 9.9 eV against a measured 8.9 (Afanas'ev and Stesmans, 2000), and MgO's barriers on GaN are 2.3 eV for holes and 0.1 for electrons, against a measured 1.2 and 2.8 (Supardan and colleagues, 2019)."], "quench_ps": 13.8, "partly_crystallised": false, "density_g_cm3": 6.74, "optical_permittivity_zz": 3.965, "gap_ev": {"r2scan": 3.593, "hse06": 4.477, "dielectric_dependent_pbe0": 5.237, "dielectric_dependent_pbe0_with_vibrations": 4.673}, "cations": {"P": {"anions_around": 4.0, "median_bond_angstrom": 1.579}, "Tb": {"anions_around": 6.857, "median_bond_angstrom": 2.37}}, "largest_force_left_ev_angstrom": 0.039, "structure_from_learned_potential": {"lattice_angstrom": [[11.31, 0.0, 0.0], [0.0, 11.31, 0.0], [0.0, 0.0, 11.31]], "sites_fractional": [["P", 0.7685, 0.8083, 0.8375], ["O", 0.7041, 0.4002, 0.8243], ["Tb", 0.272, 0.7419, 0.9718], ["Tb", 0.9442, 0.0479, 0.3348], ["Tb", 0.3636, 0.3915, 0.0468], ["Tb", 0.2041, 0.3031, 0.3349], ["O", 0.7578, 0.1414, 0.6729], ["N", 0.838, 0.8289, 0.9561], ["N", 0.3342, 0.0655, 0.9973], ["N", 0.187, 0.0324, 0.4012], ["O", 0.3896, 0.8064, 0.3461], ["N", 0.7476, 0.5645, 0.1133], ["Tb", 0.8909, 0.2314, 0.7932], ["O", 0.9542, 0.3665, 0.9119], ["P", 0.4116, 0.0363, 0.6248], ["O", 0.2379, 0.4703, 0.6995], ["N", 0.4025, 0.9398, 0.1679], ["Tb", 0.1503, 0.5525, 0.1857], ["O", 0.4428, 0.8594, 0.9591], ["Tb", 0.6591, 0.5047, 0.3299], ["P", 0.5655, 0.3907, 0.8243], ["P", 0.1641, 0.0286, 0.5399], ["Tb", 0.9292, 0.0024, 0.9959], ["O", 0.0872, 0.1172, 0.0258], ["O", 0.9794, 0.3369, 0.5874], ["O", 0.5877, 0.1652, 0.3117], ["Tb", 0.6732, 0.5295, 0.6145], ["O", 0.3397, 0.7132, 0.7821], ["O", 0.1718, 0.8798, 0.8715], ["Tb", 0.633, 0.0907, 0.8334], ["Tb", 0.1311, 0.5135, 0.5378], ["P", 0.3996, 0.4827, 0.3726], ["O", 0.8267, 0.1706, 0.4203], ["Tb", 0.8958, 0.7236, 0.412], ["Tb", 0.1558, 0.769, 0.7152], ["P", 0.4439, 0.9835, 0.0318], ["O", 0.9639, 0.047, 0.8063], ["O", 0.8521, 0.0708, 0.1656], ["O", 0.7892, 0.1559, 0.946], ["P", 0.0365, 0.7941, 0.193], ["P", 0.856, 0.4962, 0.1739], ["O", 0.8172, 0.3574, 0.1962], ["Tb", 0.5116, 0.8169, 0.7765], ["O", 0.8632, 0.5363, 0.3081], ["N", 0.1067, 0.2471, 0.7546], ["Tb", 0.7236, 0.759, 0.0988], ["O", 0.0657, 0.9296, 0.1838], ["O", 0.7132, 0.6633, 0.4422], ["O", 0.8961, 0.7893, 0.2011], ["N", 0.7229, 0.3975, 0.4783], ["Tb", 0.9036, 0.3462, 0.3965], ["Tb", 0.6932, 0.1627, 0.1205], ["O", 0.1884, 0.2899, 0.5418], ["N", 0.5115, 0.4366, 0.7], ["N", 0.5761, 0.0343, 0.025], ["O", 0.2409, 0.5443, 0.0023], ["O", 0.5504, 0.6951, 0.6314], ["Tb", 0.5526, 0.7671, 0.4536], ["O", 0.0482, 0.1232, 0.5672], ["O", 0.2404, 0.6784, 0.5492], ["N", 0.9743, 0.4962, 0.1027], ["Tb", 0.8454, 0.5244, 0.9235], ["P", 0.9382, 0.639, 0.7062], ["N", 0.9869, 0.6519, 0.5768], ["N", 0.2716, 0.0706, 0.6364], ["O", 0.5265, 0.2994, 0.1506], ["O", 0.3239, 0.443, 0.48], ["O", 0.0936, 0.7337, 0.0853], ["O", 0.5666, 0.7821, 0.2256], ["Tb", 0.1381, 0.4402, 0.8634], ["N", 0.703, 0.9105, 0.7666], ["P", 0.4899, 0.2493, 0.2715], ["P", 0.4303, 0.8098, 0.215], ["O", 0.086, 0.452, 0.3638], ["Tb", 0.1868, 0.0745, 0.8589], ["N", 0.3315, 0.4726, 0.2541], ["Tb", 0.0031, 0.282, 0.1009], ["O", 0.5161, 0.453, 0.934], ["N", 0.029, 0.6163, 0.8098], ["O", 0.0323, 0.2202, 0.2891], ["Tb", 0.8751, 0.9721, 0.6461], ["O", 0.8655, 0.7688, 0.7301], ["O", 0.2915, 0.3155, 0.8859], ["Tb", 0.3872, 0.5836, 0.6378], ["O", 0.478, 0.1477, 0.5803], ["O", 0.5305, 0.257, 0.8271], ["O", 0.4957, 0.3543, 0.3657], ["N", 0.4914, 0.5773, 0.4177], ["Tb", 0.6657, 0.2126, 0.5076], ["O", 0.4563, 0.0136, 0.7541], ["N", 0.1094, 0.9066, 0.5836], ["P", 0.0835, 0.2525, 0.62], ["O", 0.8654, 0.9083, 0.4594], ["O", 0.1821, 0.3341, 0.135], ["Tb", 0.2108, 0.821, 0.4225], ["O", 0.4423, 0.9207, 0.5586], ["O", 0.8336, 0.5515, 0.7211], ["N", 0.0825, 0.7276, 0.3088], ["Tb", 0.3433, 0.2985, 0.7046], ["O", 0.3655, 0.1976, 0.2673], ["O", 0.3637, 0.7142, 0.147], ["Tb", 0.2317, 0.0636, 0.1652], ["O", 0.6802, 0.7031, 0.8629]]}, "structure_after_r2scan": {"lattice_angstrom": [[11.344, 0.272, 0.037], [0.272, 11.088, 0.129], [0.037, 0.129, 11.356]], "sites_fractional": [["P", 0.7612, 0.8072, 0.8212], ["O", 0.6964, 0.4183, 0.8315], ["Tb", 0.2731, 0.7304, 0.966], ["Tb", 0.9413, 0.0429, 0.3336], ["Tb", 0.3646, 0.353, 0.0392], ["Tb", 0.2094, 0.279, 0.3512], ["O", 0.736, 0.1572, 0.6806], ["N", 0.8306, 0.8161, 0.9408], ["N", 0.3687, 0.0913, 0.0081], ["N", 0.1983, 0.0529, 0.4028], ["O", 0.3827, 0.8033, 0.3459], ["N", 0.7556, 0.5844, 0.12], ["Tb", 0.8774, 0.2372, 0.7979], ["O", 0.9464, 0.3689, 0.9175], ["P", 0.4001, 0.0413, 0.6259], ["O", 0.2385, 0.4794, 0.7026], ["N", 0.4005, 0.9307, 0.1655], ["Tb", 0.1535, 0.5377, 0.1909], ["O", 0.4344, 0.8633, 0.9541], ["Tb", 0.6592, 0.5113, 0.3264], ["P", 0.5602, 0.4036, 0.8293], ["P", 0.1562, 0.034, 0.5345], ["Tb", 0.9883, 0.9472, 0.9572], ["O", 0.101, 0.0991, 0.0172], ["O", 0.985, 0.3534, 0.5937], ["O", 0.6041, 0.151, 0.3155], ["Tb", 0.6802, 0.5357, 0.6212], ["O", 0.3335, 0.723, 0.7746], ["O", 0.1614, 0.8885, 0.8739], ["Tb", 0.6279, 0.092, 0.8412], ["Tb", 0.1355, 0.5135, 0.5342], ["P", 0.4027, 0.4738, 0.3762], ["O", 0.8311, 0.1592, 0.4487], ["Tb", 0.8907, 0.7193, 0.4122], ["Tb", 0.1489, 0.783, 0.7031], ["P", 0.4567, 0.9766, 0.0387], ["O", 0.9387, 0.0374, 0.795], ["O", 0.8775, 0.0889, 0.1569], ["O", 0.7645, 0.1764, 0.9418], ["P", 0.0424, 0.7962, 0.1975], ["P", 0.8599, 0.4999, 0.1782], ["O", 0.8138, 0.3636, 0.2038], ["Tb", 0.5075, 0.8223, 0.7686], ["O", 0.8674, 0.5375, 0.3121], ["N", 0.0934, 0.2423, 0.7663], ["Tb", 0.7276, 0.7925, 0.1052], ["O", 0.0952, 0.9221, 0.2227], ["O", 0.7097, 0.6623, 0.4432], ["O", 0.9042, 0.8204, 0.198], ["N", 0.7252, 0.4026, 0.4816], ["Tb", 0.9076, 0.3439, 0.4049], ["Tb", 0.7019, 0.153, 0.1175], ["O", 0.1938, 0.2913, 0.5602], ["N", 0.5141, 0.4413, 0.698], ["N", 0.5983, 0.9942, 0.0397], ["O", 0.2377, 0.5268, 0.0046], ["O", 0.5459, 0.6983, 0.6239], ["Tb", 0.5513, 0.777, 0.449], ["O", 0.0481, 0.1366, 0.5678], ["O", 0.2338, 0.6892, 0.5399], ["N", 0.9795, 0.4875, 0.1083], ["Tb", 0.839, 0.5388, 0.9298], ["P", 0.941, 0.6422, 0.7041], ["N", 0.9883, 0.6527, 0.5745], ["N", 0.2574, 0.0491, 0.6399], ["O", 0.5345, 0.2888, 0.1527], ["O", 0.3357, 0.4315, 0.49], ["O", 0.0884, 0.7581, 0.0754], ["O", 0.5599, 0.763, 0.2259], ["Tb", 0.1302, 0.4394, 0.8639], ["N", 0.6921, 0.9159, 0.7542], ["P", 0.5031, 0.2388, 0.276], ["P", 0.4247, 0.7969, 0.2155], ["O", 0.0919, 0.4396, 0.3664], ["Tb", 0.2268, 0.0934, 0.8613], ["N", 0.3311, 0.453, 0.2629], ["Tb", 0.9964, 0.2622, 0.104], ["O", 0.4972, 0.4682, 0.9315], ["N", 0.0321, 0.6314, 0.8092], ["O", 0.0274, 0.2168, 0.2968], ["Tb", 0.8529, 0.9902, 0.6261], ["O", 0.859, 0.7722, 0.7147], ["O", 0.2852, 0.2981, 0.8751], ["Tb", 0.3863, 0.5934, 0.626], ["O", 0.4523, 0.1578, 0.5745], ["O", 0.5264, 0.2685, 0.8428], ["O", 0.5112, 0.3451, 0.3679], ["N", 0.4844, 0.5765, 0.4154], ["Tb", 0.6577, 0.2243, 0.5091], ["O", 0.4388, 0.0316, 0.7587], ["N", 0.0853, 0.9143, 0.5569], ["P", 0.0833, 0.2578, 0.6323], ["O", 0.8385, 0.9045, 0.446], ["O", 0.1939, 0.287, 0.1425], ["Tb", 0.1974, 0.8284, 0.402], ["O", 0.4541, 0.9261, 0.5695], ["O", 0.8463, 0.5477, 0.7232], ["N", 0.0791, 0.7053, 0.3018], ["Tb", 0.357, 0.3129, 0.6949], ["O", 0.3827, 0.1866, 0.2789], ["O", 0.3549, 0.7057, 0.1495], ["Tb", 0.2396, 0.0751, 0.1639], ["O", 0.6771, 0.6993, 0.8367]]}, "run_times": ["r²SCAN and HSE06 on the channel's crystal in our DFT code (4 atoms): 11 s on 16 vCPUs (Intel Xeon).", "melt, quench and vibrations of the glass with PET-MAD, 6 runs (103 atoms): 899 to 2,210 s each on 4 vCPUs (AMD EPYC, Intel Xeon).", "r²SCAN relaxation of the glass in our DFT code, 6 runs (103 atoms): 156 to 499 s each on 16 vCPUs (AMD EPYC, Intel Xeon).", "levels of the glass in our DFT code, once with HSE06 and twice with dielectric-dependent PBE0, 6 runs (103 atoms): 194 to 266 s each on 16 vCPUs (AMD EPYC).", "melt and quench of the insulator on the channel with PET-MAD, 10 runs (286 atoms): 1,397 to 1,764 s each on 16 vCPUs (AMD EPYC).", "r²SCAN relaxation of the stack in our DFT code, 10 runs (376 atoms): 423 to 1,496 s each on 16 vCPUs (AMD EPYC, Intel Xeon)."]}